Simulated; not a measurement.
{"formula": "Y2ZrCu", "space_group": "P4/mmm", "property": "Bader charges", "method": {"name": "r²SCAN, with Bader's analysis of the density", "program": "our DFT code", "known_error": "In our tests on over 100 crystals, our DFT code's and VASP's mean charges of an element differed by 0.01 e in the median, and by about 0.3 e at most, in perchlorates, where our DFT code's match a calculation with all the electrons."}, "notes": ["A Bader charge is not an oxidation state: in a salt it's usually smaller, and in an alloy it also counts how the atoms share the space.", "Our own script averages the atoms' charges, and gives any maximum of the density on a bond between two like atoms of a non-metal or metalloid to those atoms.", "Electrons between the atoms, as in an electride, count as an atom's unless the density has a maximum there."], "caution": "The crystal's structure or ground state is in some doubt; see the notes after the results.", "structure": {"cell": {"a": 3.394, "c": 8.368}, "sites": [["Y", "2g", 0, 0, 0.2853], ["Zr", "1c", 0.5, 0.5, 0], ["Cu", "1d", 0.5, 0.5, 0.5]], "relaxed_in": "r²SCAN", "starting_structure": "a calculated one from the Alexandria database"}, "values": {"mean_charges_e": {"Y": 1.21, "Zr": -0.93, "Cu": -1.5}, "mean_basin_volumes_Å3": {"Y": 18.7, "Zr": 33.9, "Cu": 25.1}}, "ground_state": {"method": "r²SCAN", "program": "our DFT code", "energy_above_hull_meV_per_atom": 98, "magnetic_order": "antiferromagnetic", "kind_of_order_is_decided_in_this_method": false}, "notes_on_the_results": {"notes": ["The remaining notes are on the crystal's structure and ground state.", "The magnetic order is undecided, since the lowest states are too close to rank with confidence. DFT often gives a metal weak moments that the real one lacks, so this one's may not be real."]}, "run_times": {"this_property": ["Our DFT code, r²SCAN single point with Bader charges (8 atoms, 1,176 k-points, spin-polarised): 51 s on 16 vCPUs (Intel Xeon)."]}}